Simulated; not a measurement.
{"formula": "Ba2ZrS4", "space_group": "I4/mmm", "property": "relaxed structure and ground state", "method": {"name": "rVV10", "program": "VASP 6.6.1", "in_general": "The crystal is relaxed with density functional theory in VASP, a plane-wave PAW code, using rVV10, a nonlocal van der Waals functional, with spin. DFT starts from a learned potential's guess (PET-MAD or PET-OMat) where that lies near the starting structure, and from the starting structure too where the guess goes far. A few collinear magnetic orders are tried wherever a moment survives, and the relaxation keeps the starting symmetry unless such an order lowers it. All this is at 0 K, for perfectly ordered crystals, without zero-point energy, spin–orbit coupling or a Hubbard U. VASP gives the energies, forces and stresses, and our own optimiser moves the atoms and the cell, with the stress corrected for the finite cutoff."}, "structure": {"cell": {"a": 4.996, "c": 15.87}, "sites": [["Ba", "4e", 0, 0, 0.3576], ["Zr", "2a", 0, 0, 0], ["S", "4c", 0, 0.5, 0], ["S", "4e", 0, 0, 0.1642]], "relaxed_in": "rVV10", "starting_structure": "a calculated one from the Materials Project", "before_relaxation": {"space_group": "I4/mmm", "cell": {"a": 4.989, "c": 15.881}, "sites": [["Ba", "4e", 0, 0, 0.3582], ["Zr", "2a", 0, 0, 0], ["S", "4c", 0, 0.5, 0], ["S", "4e", 0, 0, 0.1627]]}}, "values": {"volume_Å3_per_atom": 28.3, "density_g_per_cm3": 4.14, "formation_energy_eV_per_atom": -2.03, "band_gap_eV": 0.67, "least_direct_gap_eV": 0.82, "magnetic_order": "none"}, "notes_on_the_results": {"notes": ["Relaxed Ba₂ZrS₄: space group I4/mmm, 7 atoms in the primitive cell, 28.30 Å³ per atom, 4.14 g/cm³", "Neighbours: Ba has 9 S (1 at 3.07, 4 at 3.37 and 4 at 3.55 Å). Zr has 6 S (4 at 2.50 and 2 at 2.61 Å) [ZrS₆ octahedron]. S1 has 2 Zr at 2.50 Å (180° apart) and 4 Ba at 3.37 Å. S2 has 1 Zr at 2.61 Å and 5 Ba (1 at 3.07 and 4 at 3.55 Å).", "Formation energy: −2.030 eV per atom, from bcc Ba (space group Im-3m), hcp Zr (space group P6_3/mmc) and orthorhombic S₈ (space group Fddd).", "Magnetism: no moments survive from a start with parallel spins.", "Band gap (rVV10): 0.67 eV, indirect, from the zone-boundary point k = (0.5, 0.5, 0) to Γ. The least direct gap is 0.82 eV, at Γ. Here k is in the reciprocal axes of the conventional cell."]}, "run_times": {"this_calculation": ["VASP, rVV10 single point, 3 runs (7 atoms): from 39 s (32 k-points, spin-polarised, light settings) to 3.4 min (100 k-points) on 16 vCPUs (AMD EPYC), summing to 5.2 min.", "The learned potential PET-OMat, finite-difference Hessian to precondition DFT's relaxation (7 atoms): 7 s on 4 vCPUs (Intel Xeon).", "VASP, rVV10 relaxation (7 atoms, 75 k-points, 4 steps): 1.8 min on 16 vCPUs (AMD EPYC).", "VASP, rVV10 single point with band energies (7 atoms, 100 k-points, bands at 73 k-points): 85 s on 16 vCPUs (AMD EPYC).", "Together these used 2.2 vCPU-hours."]}}